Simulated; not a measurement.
{"material": "P6₃/mmc PdTe(10-10) on P-3m1 PtTe₂(0001)", "family": "joints between two conductors", "design": {"substrate": "PtTe2", "film": "PdTe", "fit": 1}, "method": "One abrupt interface between two stoichiometric slabs in vacuum, at 0 K, with the film strained to the substrate. Indices are on the axes of each space group's standard setting. Each crystal was relaxed beforehand in r²SCAN+rVV10 in VASP. The learned potential PET-MAD ranked its faces and endings, and with D3 chose the arrangement, and but for magnetic metals and some other magnets set the film's thinning and inner displacements and each slab's far face, which DFT holds as they are. r²SCAN+rVV10 in our DFT code (PAW, 480 eV, dipole correction) relaxed up to 6 Å on each side of the interface, and the same atoms of each slab alone, for up to three pairs of endings. The values are those of the pair with the highest work of separation less the cost of its two cuts, which is the potential's less what the bare slabs gain in DFT.", "check_against_measurements": {"summary": "The works were compared with published values for 30 pairs. The 6 pairs of solid elements, whose values rest on estimated surface energies, were 0.27 J/m² off (root mean square), but the 24 of a metal on a carbide, nitride or boride, mostly measured as liquid drops and then raised by 28% (the median by which the solid metals' calculated surface energies exceed their liquids' measured surface tensions), were 1.3 J/m² too high on average, and their differences hardly beat predicting none (1.15 against 1.26 J/m²). The work functions of 41 faces, nearly all of elements, were 0.31 eV off, and 0.11 eV too low on average. Works between other compounds, and the distance, are unchecked. About a fifth of the library was added after this comparison: most of its magnets, ordered alloys and semimetals, every crystal of over 24 atoms, and those with Pr, Nd or a noble gas.", "properties": {"work of separation": {"bar": "missed, with an error in a change of 1.18 J/m², against a bar of 0.45 and 1.44 for predicting no change", "least_change_taken_as_resolved": "1.45 J/m²"}, "contact potential": {"bar": "missed, with an error in a change of 0.41 eV, against a bar of 0.30 and 0.82 for predicting no change", "least_change_taken_as_resolved": "0.45 eV"}}}, "warnings": ["Nothing tests how far the two crystals would react in time, or whether this interface could be grown. Other faces, endings or oxygen contents can give very different values."], "substrate": {"formula": "PtTe2", "space_group": "P-3m1", "lattice_lengths_A": [4.042, 4.042, 5.304], "face": "(0001)", "cells_in_the_ending": 1, "outer_planes_before_relaxing": "Te, Pt at 1.4 Å, Te at 2.7 Å", "on_the_relaxed_bare_face": "each element's outermost atom lies at a depth of 0.0 Å for Te and 1.4 Å for Pt", "bare_work_function_eV": 4.48}, "film": {"formula": "PdTe", "space_group": "P6_3/mmc", "lattice_lengths_A": [4.17, 4.17, 5.708], "face": "(10-10)", "cells_in_the_ending": 1, "outer_planes_before_relaxing": "Te, Pd₂ at 1.2 Å, Te at 2.4 Å", "on_the_relaxed_bare_face": "each element's outermost atom lies at a depth of 0.0 Å for Te and 1.2 Å for Pd", "note": "The lattice lengths are the unstrained crystal's, and the bare levels the strained film's.", "bare_work_function_eV": 4.97}, "fit": "6 cells of PdTe(10-10) on 10 of PtTe₂(0001), with [1-21-3] along [1-100], in 141.5 Å² and 186 atoms; the film is strained by +1.1% and −2.1% in the plane and +0.8% along its normal", "values": {"work_of_separation_J_per_m2": 0.42, "shortest_distance_across_A": 3.12, "contact_potential_eV": 0.49}, "standard_errors": {}, "definitions": {"work_of_separation_J_per_m2": "The energy to part the interface into two relaxed slabs, with the film still strained.", "shortest_distance_across_A": "The shortest distance between an atom of the substrate and one of the film.", "contact_potential_eV": "The film's work function less the substrate's, on the bare faces that join."}, "search": ["the learned potential PET-MAD, with D3's dispersion, relaxed 32 placings, and has a work of separation of 0.40 J/m² for this one", "PtTe₂ ends, before relaxing and in one cell of its face, in Te, Pt at 1.4 Å, Te at 2.7 Å", "PdTe ends, before relaxing and in one cell of its face, in Te, Pd₂ at 1.2 Å, Te at 2.4 Å"], "other_endings": [], "bonding": "shortest distance across 3.12 Å (Te–Te, the film's atom first); contacts within 1.17 times their covalent radii and 0.7 Å of both atoms' shortest: Te–Te 2.1 per nm² at 3.12–3.15 Å", "structure": {"cell_A": [[0.0, 7.002, 0.0], [-20.212, 0.0, 0.0], [0.0, 0.0, 43.2]], "symbols": "Te Pt Te Te Pt Te Te Pt Te Te Pt Te Te Pt Te Te Pt Te Te Pt Te Te Pt Te Te Pt Te Te Pt Te Te Pt Te Te Pt Te Te Pt Te Te Pt Te Te Pt Te Te Pt Te Te Pt Te Te Pt Te Te Pt Te Te Pt Te Te Pt Te Te Pt Te Te Pt Te Te Pt Te Te Pt Te Te Pt Te Te Pt Te Te Pt Te Te Pt Te Te Pt Te Te Pd Pd Te Te Pd Pd Te Te Pd Pd Te Te Pd Pd Te Te Pd Pd Te Te Pd Pd Te Te Pd Pd Te Te Pd Pd Te Te Pd Pd Te Te Pd Pd Te Te Pd Pd Te Te Pd Pd Te Te Pd Pd Te Te Pd Pd Te Te Pd Pd Te Te Pd Pd Te Te Pd Pd Te Te Pd Pd Te Te Pd Pd Te Te Pd Pd Te Te Pd Pd Te Te Pd Pd Te Te Pd Pd Te Te Pd Pd Te", "substrate_atoms": 90, "positions_from_the_learned_potential_A": [[-14.15, 1.16, 6.88], [-16.17, 7.0, 8.26], [-16.17, 2.33, 9.62], [-14.15, 1.17, 12.27], [-16.17, -0.0, 13.63], [-16.17, 2.33, 14.99], [-14.17, 1.16, 17.66], [-16.15, 6.96, 19.04], [-16.15, 2.28, 20.43], [-16.17, 4.66, 6.88], [-18.19, 3.5, 8.26], [-18.2, 5.83, 9.62], [-16.17, 4.67, 12.27], [-18.19, 3.5, 13.63], [-18.19, 5.83, 14.99], [-16.17, 4.62, 17.69], [-18.18, 3.46, 19.06], [-18.17, 5.81, 20.41], [-10.11, 1.16, 6.88], [-12.13, 7.0, 8.26], [-12.13, 2.33, 9.62], [-10.11, 1.17, 12.27], [-12.13, -0.0, 13.63], [-12.13, 2.33, 14.99], [-10.13, 1.13, 17.53], [-12.13, 6.99, 18.97], [-12.05, 2.33, 20.31], [-12.13, 4.66, 6.88], [-14.15, 3.5, 8.26], [-14.15, 5.83, 9.62], [-12.13, 4.67, 12.27], [-14.15, 3.5, 13.63], [-14.15, 5.83, 14.99], [-12.16, 4.66, 17.61], [-14.14, 3.48, 19.04], [-14.11, 5.82, 20.44], [-6.07, 1.16, 6.88], [-8.09, 7.0, 8.26], [-8.09, 2.33, 9.62], [-6.06, 1.17, 12.27], [-8.08, -0.0, 13.63], [-8.08, 2.33, 14.99], [-6.04, 1.2, 17.59], [-8.08, 0.03, 18.89], [-8.09, 2.36, 20.28], [-8.09, 4.66, 6.88], [-10.11, 3.5, 8.26], [-10.11, 5.83, 9.62], [-8.08, 4.67, 12.27], [-10.11, 3.5, 13.63], [-10.11, 5.83, 14.99], [-8.08, 4.72, 17.48], [-10.08, 3.48, 18.84], [-10.07, 5.79, 20.22], [-2.03, 1.16, 6.88], [-4.05, 7.0, 8.26], [-4.05, 2.33, 9.62], [-2.02, 1.17, 12.27], [-4.04, -0.0, 13.63], [-4.04, 2.33, 14.99], [-1.98, 1.2, 17.68], [-4.03, 0.03, 19.0], [-4.11, 2.39, 20.34], [-4.05, 4.66, 6.88], [-6.07, 3.5, 8.26], [-6.07, 5.83, 9.62], [-4.04, 4.67, 12.27], [-6.06, 3.5, 13.63], [-6.06, 5.83, 14.99], [-4.0, 4.7, 17.65], [-6.08, 3.55, 18.9], [-6.09, 5.87, 20.31], [-18.2, 1.16, 6.88], [-0.0, 7.0, 8.26], [-0.0, 2.33, 9.62], [-18.19, 1.17, 12.27], [0.0, 0.0, 13.63], [-0.0, 2.33, 14.99], [-18.18, 1.13, 17.7], [-20.2, 7.0, 19.06], [-0.0, 2.32, 20.48], [-0.0, 4.66, 6.88], [-2.02, 3.5, 8.26], [-2.03, 5.83, 9.62], [-0.0, 4.67, 12.27], [-2.02, 3.5, 13.63], [-2.02, 5.83, 14.99], [-20.2, 4.66, 17.71], [-2.01, 3.52, 19.06], [-2.04, 5.87, 20.45], [-6.39, 0.65, 36.32], [-8.91, 0.68, 35.09], [-7.24, 2.96, 35.1], [-8.07, 5.32, 34.05], [-8.08, 1.83, 32.69], [-7.24, 6.49, 31.54], [-5.54, 1.84, 31.54], [-6.38, 4.17, 30.32], [-6.39, 0.67, 29.13], [-8.91, 0.67, 27.9], [-7.25, 2.98, 27.9], [-8.09, 5.32, 26.74], [-8.08, 1.81, 25.36], [-7.2, 6.42, 24.32], [-5.54, 1.8, 24.35], [-6.38, 4.08, 23.14], [-9.76, 2.98, 36.32], [-12.28, 3.01, 35.09], [-10.61, 5.29, 35.1], [-11.44, 0.65, 34.05], [-11.44, 4.16, 32.69], [-10.61, 1.82, 31.54], [-8.91, 4.17, 31.54], [-9.75, 6.5, 30.32], [-9.75, 3.0, 29.13], [-12.27, 3.01, 27.9], [-10.61, 5.33, 27.91], [-11.44, 0.67, 26.73], [-11.46, 4.18, 25.39], [-10.66, 1.83, 24.32], [-8.92, 4.17, 24.3], [-9.71, 6.56, 23.16], [-16.5, 0.65, 36.32], [-19.02, 0.68, 35.09], [-17.35, 2.96, 35.1], [-18.18, 5.32, 34.05], [-18.18, 1.83, 32.69], [-17.35, 6.49, 31.54], [-15.65, 1.84, 31.54], [-16.49, 4.17, 30.32], [-16.49, 0.67, 29.13], [-19.02, 0.67, 27.92], [-17.33, 2.99, 27.91], [-18.18, 5.33, 26.76], [-18.18, 1.84, 25.44], [-17.35, 6.5, 24.36], [-15.69, 1.88, 24.34], [-16.49, 4.26, 23.1], [-13.13, 5.32, 36.32], [-15.65, 5.35, 35.09], [-13.98, 0.62, 35.1], [-14.81, 2.99, 34.05], [-14.81, 6.49, 32.69], [-13.98, 4.15, 31.54], [-12.28, 6.51, 31.54], [-13.12, 1.83, 30.32], [-13.12, 5.33, 29.13], [-15.64, 5.35, 27.9], [-13.98, 0.67, 27.9], [-14.8, 3.02, 26.73], [-14.81, 6.51, 25.38], [-13.98, 4.15, 24.28], [-12.28, 6.51, 24.29], [-13.25, 1.77, 23.12], [-19.86, 2.98, 36.32], [-2.17, 3.01, 35.09], [-0.5, 5.29, 35.1], [-1.34, 0.65, 34.05], [-1.34, 4.16, 32.69], [-0.5, 1.82, 31.54], [-19.02, 4.17, 31.54], [-19.86, 6.5, 30.32], [-19.86, 3.0, 29.13], [-2.18, 3.0, 27.92], [-0.5, 5.31, 27.9], [-1.35, 0.65, 26.76], [-1.33, 4.13, 25.41], [-0.49, 1.76, 24.36], [-19.02, 4.16, 24.32], [-19.86, 6.45, 23.16], [-3.02, 5.32, 36.32], [-5.54, 5.35, 35.09], [-3.87, 0.62, 35.1], [-4.71, 2.99, 34.05], [-4.71, 6.49, 32.69], [-3.87, 4.15, 31.54], [-2.18, 6.51, 31.54], [-3.02, 1.83, 30.32], [-3.02, 5.33, 29.13], [-5.55, 5.33, 27.91], [-3.88, 0.64, 27.91], [-4.72, 2.98, 26.75], [-4.7, 6.44, 25.41], [-3.86, 4.11, 24.32], [-2.15, 6.47, 24.37], [-2.97, 1.78, 23.16]], "relaxed_positions_A": [[-14.15, 1.16, 6.88], [-16.17, 7.0, 8.26], [-16.17, 2.33, 9.62], [-14.15, 1.17, 12.27], [-16.17, 0.0, 13.63], [-16.17, 2.33, 14.99], [-14.18, 1.2, 17.62], [-16.15, 7.0, 19.0], [-16.15, 2.32, 20.4], [-16.17, 4.66, 6.88], [-18.19, 3.5, 8.26], [-18.2, 5.83, 9.62], [-16.17, 4.67, 12.27], [-18.19, 3.5, 13.63], [-18.19, 5.83, 14.99], [-16.18, 4.67, 17.65], [-18.19, 3.5, 19.02], [-18.17, 5.83, 20.38], [-10.11, 1.16, 6.88], [-12.13, 7.0, 8.26], [-12.13, 2.33, 9.62], [-10.11, 1.17, 12.27], [-12.13, 0.0, 13.63], [-12.13, 2.33, 14.99], [-10.13, 1.2, 17.51], [-12.15, 7.02, 18.92], [-12.09, 2.35, 20.28], [-12.13, 4.66, 6.88], [-14.15, 3.5, 8.26], [-14.15, 5.83, 9.62], [-12.13, 4.67, 12.27], [-14.15, 3.5, 13.63], [-14.15, 5.83, 14.99], [-12.16, 4.69, 17.59], [-14.16, 3.52, 18.98], [-14.12, 5.84, 20.39], [-6.07, 1.16, 6.88], [-8.09, 7.0, 8.26], [-8.09, 2.33, 9.62], [-6.06, 1.17, 12.27], [-8.08, 0.0, 13.63], [-8.08, 2.33, 14.99], [-6.03, 1.22, 17.56], [-8.08, 0.05, 18.84], [-8.09, 2.36, 20.24], [-8.09, 4.66, 6.88], [-10.11, 3.5, 8.26], [-10.11, 5.83, 9.62], [-8.08, 4.67, 12.27], [-10.11, 3.5, 13.63], [-10.11, 5.83, 14.99], [-8.08, 4.74, 17.47], [-10.08, 3.52, 18.83], [-10.08, 5.84, 20.19], [-2.03, 1.16, 6.88], [-4.05, 7.0, 8.26], [-4.05, 2.33, 9.62], [-2.02, 1.17, 12.27], [-4.04, 0.0, 13.63], [-4.04, 2.33, 14.99], [-1.99, 1.22, 17.64], [-4.02, 0.04, 18.95], [-4.09, 2.37, 20.3], [-4.05, 4.66, 6.88], [-6.07, 3.5, 8.26], [-6.07, 5.83, 9.62], [-4.04, 4.67, 12.27], [-6.06, 3.5, 13.63], [-6.06, 5.83, 14.99], [-4.0, 4.71, 17.62], [-6.08, 3.56, 18.86], [-6.09, 5.87, 20.26], [-18.2, 1.16, 6.88], [-0.0, 7.0, 8.26], [-0.0, 2.33, 9.62], [-18.19, 1.17, 12.27], [0.0, 0.0, 13.63], [0.0, 2.33, 14.99], [-18.18, 1.17, 17.68], [-20.21, 7.02, 19.02], [-0.0, 2.34, 20.43], [-0.0, 4.66, 6.88], [-2.02, 3.5, 8.26], [-2.03, 5.83, 9.62], [0.0, 4.67, 12.27], [-2.02, 3.5, 13.63], [-2.02, 5.83, 14.99], [-20.2, 4.7, 17.69], [-2.01, 3.53, 19.01], [-2.05, 5.86, 20.41], [-6.4, 0.64, 36.34], [-8.92, 0.67, 35.11], [-7.25, 2.95, 35.11], [-8.08, 5.31, 34.07], [-8.08, 1.82, 32.71], [-7.25, 6.48, 31.55], [-5.55, 1.83, 31.55], [-6.39, 4.16, 30.34], [-6.39, 0.66, 29.14], [-8.91, 0.67, 27.91], [-7.24, 2.97, 27.9], [-8.08, 5.32, 26.78], [-8.08, 1.81, 25.37], [-7.22, 6.46, 24.37], [-5.54, 1.79, 24.37], [-6.39, 4.1, 23.17], [-9.77, 2.97, 36.34], [-12.29, 3.0, 35.11], [-10.62, 5.28, 35.11], [-11.45, 0.64, 34.07], [-11.45, 4.15, 32.71], [-10.62, 1.81, 31.55], [-8.92, 4.16, 31.55], [-9.76, 6.49, 30.34], [-9.76, 2.99, 29.14], [-12.28, 3.0, 27.91], [-10.61, 5.32, 27.91], [-11.44, 0.67, 26.77], [-11.46, 4.18, 25.42], [-10.65, 1.85, 24.37], [-8.9, 4.15, 24.37], [-9.73, 6.54, 23.21], [-16.5, 0.64, 36.34], [-19.03, 0.67, 35.11], [-17.35, 2.95, 35.11], [-18.19, 5.31, 34.07], [-18.19, 1.82, 32.71], [-17.35, 6.48, 31.55], [-15.66, 1.83, 31.55], [-16.5, 4.16, 30.34], [-16.5, 0.66, 29.14], [-19.02, 0.67, 27.91], [-17.34, 2.99, 27.91], [-18.18, 5.33, 26.78], [-18.18, 1.84, 25.43], [-17.37, 6.52, 24.37], [-15.68, 1.86, 24.37], [-16.49, 4.25, 23.13], [-13.14, 5.31, 36.34], [-15.66, 5.34, 35.11], [-13.99, 0.61, 35.11], [-14.82, 2.98, 34.07], [-14.82, 6.48, 32.71], [-13.99, 4.14, 31.55], [-12.29, 6.5, 31.55], [-13.13, 1.82, 30.34], [-13.13, 5.33, 29.14], [-15.65, 5.34, 27.91], [-13.98, 0.65, 27.9], [-14.81, 3.01, 26.76], [-14.82, 6.51, 25.38], [-13.99, 4.18, 24.33], [-12.26, 6.49, 24.34], [-13.21, 1.79, 23.16], [-19.87, 2.97, 36.34], [-2.18, 3.0, 35.11], [-0.51, 5.28, 35.11], [-1.35, 0.64, 34.07], [-1.35, 4.15, 32.71], [-0.51, 1.81, 31.55], [-19.03, 4.16, 31.55], [-19.87, 6.49, 30.34], [-19.87, 2.99, 29.14], [-2.18, 3.0, 27.91], [-0.5, 5.31, 27.9], [-1.34, 0.65, 26.76], [-1.33, 4.13, 25.41], [-0.49, 1.81, 24.35], [-19.01, 4.15, 24.34], [-19.87, 6.45, 23.19], [-3.03, 5.31, 36.34], [-5.55, 5.34, 35.11], [-3.88, 0.61, 35.11], [-4.71, 2.98, 34.07], [-4.72, 6.48, 32.71], [-3.88, 4.14, 31.55], [-2.18, 6.5, 31.55], [-3.02, 1.82, 30.34], [-3.02, 5.33, 29.14], [-5.55, 5.33, 27.91], [-3.87, 0.64, 27.91], [-4.72, 2.98, 26.77], [-4.7, 6.46, 25.42], [-3.88, 4.14, 24.35], [-2.16, 6.46, 24.37], [-2.99, 1.79, 23.18]], "largest_force_eV_per_A": 0.014}, "run_times": ["structure search with the learned potential PET-MAD and D3 (186 atoms): 232 s on 16 vCPUs (AMD EPYC).", "r²SCAN+rVV10 relaxation of a slab in our DFT code, 3 runs (90 to 186 atoms): 109 to 1,432 s each on 16 vCPUs (AMD EPYC, Intel Xeon).", "r²SCAN+rVV10 single point of a slab in our DFT code (186 atoms): 444 s on 60 vCPUs (Intel Xeon).", "r²SCAN+rVV10 single point of a slab in our DFT code, 2 runs (90 to 96 atoms): 174 to 264 s each on 16 vCPUs (Intel Xeon)."]}